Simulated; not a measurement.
{"formula": "K4U3TiO12", "space_group": "I4/mmm", "property": "electric field gradients and quadrupole couplings", "method": {"name": "r²SCAN+U (U = 1 eV on uranium and 1.4 eV on Ti)", "program": "dft", "known_error": "In our tests on 74 crystals, none a known magnet or with a U, 83 quadrupole couplings lay typically 10% from the measured ones, but small ones can be far off, and in four salts with nearly degenerate d orbitals Fe's Mössbauer splittings were mostly 1.6 to 3 times too large."}, "notes": ["The gradients are for atoms at rest. Vzz is the tensor's principal value of largest size. A coupling is the size of eQVzz/h, for the isotope's tabulated quadrupole moment Q (Stone, IAEA, INDC(NDS)-0833, 2021). A site's number counts its element's sites in the structure's order.", "Spin–orbit coupling is left out, which can move the gradients at and beside U. In our tests it moved some heavy elements' by next to nothing, and Bi's in Bi₂Se₃ by over half.", "The gradients are those of the magnetic state, whose order, uneven filling of the orbitals or slight distortion can give a site a gradient or an asymmetry that the structure's symmetry forbids. Where it makes a site's atoms differ, the largest is given. An NQR line leaves out the hyperfine field of that order, which would split it.", "The remaining notes are on the crystal's structure and ground state.", "The ground state's moments on uranium are the spins alone, without the orbital moments that spin–orbit coupling brings. The real moments on uranium, and their order, may be quite different, or they may vanish.", "In our tests on UO₂, CeO₂ and CeF₃, the gap in r²SCAN+U was about 1 to 3 eV too narrow (against the measured gaps in Chen and Kaltsoyannis, J. Phys. Chem. C 126, 11426, 2022; Lukens et al., Chemical Science, 2023; and Itoh et al., Journal of Luminescence, 2009).", "With spin–orbit coupling a gap in r²SCAN+U is usually too narrow, so it needn't be nearer the real one than the gap without.", "r²SCAN+U can choose the wrong magnetic order, or give one to a crystal that really has none.", "With a U, an order of the d orbitals can distort a crystal far more than it really does."], "caution": "Some of these results are doubtful; see the notes after them.", "structure": {"cell": {"a": 8.395, "c": 8.409}, "sites": [["K", "8f", 0.25, 0.25, 0.25], ["U", "2a", 0, 0, 0], ["U", "4c", 0, 0.5, 0], ["Ti", "2b", 0, 0, 0.5], ["O", "4d", 0, 0.5, 0.25], ["O", "4e", 0, 0, 0.2483], ["O", "8i", 0.2456, 0, 0], ["O", "8j", 0.2603, 0.5, 0]], "relaxed_in": "r²SCAN+U (U = 1 eV on uranium and 1.4 eV on Ti)", "starting_structure": "a calculated one from the Alexandria database"}, "values": {"sites": {"K": {"Vzz_1e21_V_per_m2": -1.36, "asymmetry": 0.06, "isotope": "39K", "quadrupole_coupling_size_MHz": 1.98, "highest_NQR_line_MHz": 0.993}, "U1": {"Vzz_1e21_V_per_m2": null}, "U2": {"Vzz_1e21_V_per_m2": null}, "Ti": {"Vzz_1e21_V_per_m2": 5.31, "asymmetry": 0.0, "Vzz_axis": "along c (towards a neighbouring O)", "isotope": "49Ti", "quadrupole_coupling_size_MHz": 31.7, "highest_NQR_line_MHz": 6.8}, "O1": {"Vzz_1e21_V_per_m2": 1.33, "asymmetry": 0.0, "isotope": "17O", "quadrupole_coupling_size_MHz": 0.823, "highest_NQR_line_MHz": 0.247}, "O2": {"Vzz_1e21_V_per_m2": 3.87, "asymmetry": 0.0, "isotope": "17O", "quadrupole_coupling_size_MHz": 2.4, "highest_NQR_line_MHz": 0.719}, "O3": {"Vzz_1e21_V_per_m2": 2.09, "asymmetry": 0.13, "isotope": "17O", "quadrupole_coupling_size_MHz": 1.29, "highest_NQR_line_MHz": 0.387}, "O4": {"Vzz_1e21_V_per_m2": 2.5, "asymmetry": 0.28, "isotope": "17O", "quadrupole_coupling_size_MHz": 1.55, "highest_NQR_line_MHz": 0.457}}}, "ground_state": {"method": "r²SCAN+U", "program": "dft", "energy_above_hull_meV_per_atom": 52, "magnetic_order": "antiferromagnetic"}, "notes_on_the_results": {"notes": ["In 10²¹ V/m², Vzz comes out as +7.03 (asymmetry 0.00) at U1 and +6.35 (asymmetry 0.89) at U2. That isn't given as a value, since the f shell may be partly filled, and this calculation can't be relied on for which of its orbitals are filled.", "Where the asymmetry is near 1, Vzz's sign and axis say little.", "The remaining notes are on the crystal's structure and ground state.", "The crystal's relaxation began in space group Im-3m with 20 atoms in the primitive cell, and didn't keep that symmetry.", "The electrons with a U may settle in several states, and this is the lowest that a search found in this cell."]}, "run_times": {"this_property": ["r²SCAN+U single point with electric field gradients (20 atoms, 5×5×5 k-mesh, spin-polarised): 63 s on 16 vCPUs (Intel Xeon)."]}}